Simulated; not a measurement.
{"formula": "TiCr2Mn", "space_group": "F-43m", "property": "orbital make-up of the electronic states", "method": {"name": "r²SCAN, with Löwdin's projections of the states", "program": "our DFT code", "known_error": "In our tests on 61 crystals, our DFT code and VASP agreed within 0.05 eV on a centre and 1 point on a share nine times in ten, but another choice of orbitals often changes a share by 10 to 60% of itself, and typically moves a centre by 0.1 eV, or by 0.3 for an early metal's d and 0.7 for a metal's p."}, "notes": ["Our DFT code projects the states on free atoms' orbitals, made orthogonal by Löwdin's method, and our own script averages over energy, so counts and shares are approximate.", "A shell's centre is the mean energy of the middle 80% of its filled states, over all its element's atoms, and its marks are the means around their 10% and 90% points. Its count includes its share of the bonds, so a formally empty shell has one too.", "Energies are from the Fermi level, and states are counted down to −12 eV, or −17 for Ti 3d and Cr 3d. A shell may have gaps between its marks, so its centre is a mean and needn't be a level. Weight in a distant band can pull a mark far out, and the centre too.", "Densities of states are of both spins, and are converged to about 5%, except beside narrow peaks and in dips. Those at the Fermi level are averaged over about 0.1 eV, so beside a steep edge they take in its tail.", "The rest of the states lies in shells that aren't named, such as most elements' outer s, or in no orbital, as between the atoms. Most metals' empty p shells aren't projected on, so their neighbours' counts and shares take in part of that weight.", "The remaining notes are on the crystal's structure and ground state.", "r²SCAN puts the magnetic metals Cr, Fe and Co too low in energy beside many of their compounds, so one that has been made can seem unstable, most of all where that element is among its competing phases.", "r²SCAN can give a metal moments that are too large, or that the real one lacks, and can choose the wrong order.", "r²SCAN's large moments on Cr made several metals' volumes over 5% too large in our tests."], "values": {"filled_shells": {"Ti 3d": {"electrons_per_atom": 3.0, "centre_eV": -1.72, "lower_mark_eV": -3.7, "upper_mark_eV": -0.2}, "Cr 3d": {"electrons_per_atom": 5.1, "centre_eV": -2.22, "lower_mark_eV": -3.6, "upper_mark_eV": -0.9}, "Mn 3d": {"electrons_per_atom": 5.8, "centre_eV": -2.32, "lower_mark_eV": -3.5, "upper_mark_eV": -0.7}}, "states_at_the_fermi_level_per_eV_per_atom": 0.78, "mean_states_per_eV_per_atom_in_ranges_from_the_fermi_level": {"−1.5 to 0 eV": 1.03, "−0.3 to 0 eV": 0.82, "0 to 0.3 eV": 0.6, "0 to 1.5 eV": 0.98}, "shares_at_the_fermi_level_percent": {"Ti 3d": 39, "Cr 3d": 29, "Mn 3d": 20, "the rest": 12}, "states_at_the_fermi_level_per_eV_per_atom_of_its_element": {"Ti 3d": 1.21, "Cr 3d": 0.45, "Mn 3d": 0.63}}, "structure": {"cell": {"a": 5.969}, "sites": [["Ti", "4a", 0, 0, 0], ["Cr", "4b", 0.5, 0.5, 0.5], ["Cr", "4c", 0.25, 0.25, 0.25], ["Mn", "4d", 0.75, 0.75, 0.75]], "relaxed_in": "r²SCAN", "starting_structure": "a calculated one from the Open Quantum Materials Database"}, "ground_state": {"method": "r²SCAN", "program": "our DFT code", "energy_above_hull_meV_per_atom": 102, "magnetic_order": "ferrimagnetic"}, "notes_on_the_results": {"notes": ["Within 1.5 eV of the Fermi level the density of states, per eV and atom and averaged over about 0.1 eV, is highest (1.66) at the upper end of that range. Within 1.5 eV of the Fermi level it is lowest (0.49) at +0.50 eV."]}, "run_times": {"this_property": ["Our DFT code, r²SCAN single point with density of states (4 atoms, 10×10×10 k-mesh, 19×19×19 k-mesh for the density of states, spin-polarised): 54 s on 4 vCPUs (AMD EPYC)."]}}